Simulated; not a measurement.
{"material": "Si₀.₄₆₈₇₅Ge₀.₅Sn₀.₀₃₁₂₅/Si₀.₂₈₁₂₅Ge₀.₇₁₈₇₅ on Si₀.₂₈₁₂₅Ge₀.₇₁₈₇₅(110)", "family": "junctions of silicon, germanium and tin", "design": {"substrate": "Si0.28125Ge0.71875", "face": "110", "first": "Si0.46875Ge0.5Sn0.03125", "second": "Si0.28125Ge0.71875"}, "junction": "Si₀.₄₆₈₇₅Ge₀.₅Sn₀.₀₃₁₂₅/Si₀.₂₈₁₂₅Ge₀.₇₁₈₇₅ on Si₀.₂₈₁₂₅Ge₀.₇₁₈₇₅(110)", "substrate": "Si0.28125Ge0.71875", "face": "110", "method": "VASP. Each layer is strained to the substrate's lattice and relaxed in r²SCAN+rVV10. Its band edges are HSE06's, plus the shift that spin–orbit coupling gives the valence edge in r²SCAN. A superlattice of the two, relaxed in r²SCAN, lines them up. An alloy's conduction edge is the centre of its lowest unfolded valley. Its valence edge comes from the centre of its cell's three top levels, split again by the standard three-band formula, with its parents' calculated splitting under this strain and the cell's own strength of spin–orbit coupling.", "check_against_measurements": {"summary": "Against 19 measured junctions on (001), the barrier for holes missed by 0.10 eV on average, which passed narrowly. Most were measured by only one laboratory each, 17 have pure silicon as one side, and only three differ in tin, by up to 10%. The four barriers for electrons all join silicon to alloys with at most 35% germanium, so those in germanium-rich or tin alloys are unchecked, as are junctions of germanium with its tin alloys, the (110) face and the gaps.", "properties": {"barrier for holes": {"bar": "met", "least_change_taken_as_resolved": "0.2 eV"}, "barrier for electrons": {"bar": "missed, with only four measured junctions against the six needed, though those were 0.05 eV off on average", "least_change_taken_as_resolved": "0.2 eV"}}}, "limits": "The atoms are at rest and the interfaces abrupt. Each layer is taken as coherent and uniform, whether or not it could be grown so. This method's gaps are mostly too small, by up to about 0.3 eV in cubic III–V compounds, 0.5 in cubic II–VI ones and 0.9 in ZnO, so it can close a narrow gap that is really open. Against the centre of the top levels in cells of 256 atoms, in r²SCAN without spin–orbit coupling, an alloy's valence edge was mostly within 0.04 eV, but up to 0.12 too low in alloys of very unlike anions, whose highest, partly localised level lay up to 0.18 above it. The small cell also mixes the valleys, so the conduction edge can lie 0.3 eV above the cell's lowest level, and is then uncertain by about 0.1.", "definition": "A barrier is the step in energy that a carrier meets in passing from the first layer into the second, as the mean of the superlattice's two interfaces. For electrons it is the second layer's conduction edge less the first's, and for holes the first layer's valence edge less the second's.", "barriers_eV": {"HSE06": {"electrons": 0.106, "holes": -0.076}, "HSE06 with spin–orbit coupling": {"electrons": 0.106, "holes": -0.092}}, "alignment_as_calculated": "of type II, with electrons in the first layer and holes in the second, whose edges lie 0.84 eV apart, though its smaller barrier is near enough to zero for the method's error to change the type", "first_layer": {"material": "Si0.46875Ge0.5Sn0.03125", "cell": "one special quasirandom structure of 32 atoms", "unstrained_a_by_Vegards_law_A": 5.575, "mean_strain_in_plane_percent": 0.25, "strain_along_growth_axis_percent": -0.3, "mean_tensile_stress_in_plane_GPa": 0.7, "mean_bond_lengths_A": {"Ge–Ge": 2.446, "Ge–Sn": 2.566, "Si–Ge": 2.405, "Si–Si": 2.37, "Si–Sn": 2.525}, "band_gap_eV": {"HSE06": 0.994, "HSE06 with spin–orbit coupling": 0.934}, "HSE06_valleys_above_conduction_edge_eV": {"Δ": [0.02, 0.02, 0.0], "X": [0.11, 0.12, 0.09], "L": [0.28, 0.32, 0.37, 0.35], "Γ": [1.18]}, "splitting_of_top_two_valence_bands_from_its_parents_under_this_strain_eV": 0.021, "small_cells_own_highest_level_above_the_valence_edge_eV": 0.012, "structure_before_relaxing": {"cell_A": [[7.904, 0.0, 0.0], [0.0, 11.178, 0.0], [0.0, 0.0, 7.872]], "symbols": ["Ge", "Ge", "Si", "Si", "Ge", "Si", "Sn", "Ge", "Si", "Si", "Si", "Si", "Si", "Ge", "Si", "Ge", "Ge", "Si", "Ge", "Si", "Ge", "Ge", "Ge", "Ge", "Si", "Ge", "Ge", "Si", "Si", "Si", "Ge", "Ge"], "positions_A": [[0.0, 0.0, 0.984], [0.0, 1.397, 2.952], [1.976, 2.794, 2.952], [1.976, 4.192, 0.984], [0.0, 0.0, 4.92], [0.0, 1.397, 6.888], [1.976, 2.794, 6.888], [1.976, 4.192, 4.92], [0.0, 5.589, 0.984], [0.0, 6.986, 2.952], [1.976, 8.384, 2.952], [1.976, 9.781, 0.984], [0.0, 5.589, 4.92], [0.0, 6.986, 6.888], [1.976, 8.384, 6.888], [1.976, 9.781, 4.92], [3.952, 0.0, 0.984], [3.952, 1.397, 2.952], [5.928, 2.794, 2.952], [5.928, 4.192, 0.984], [3.952, 0.0, 4.92], [3.952, 1.397, 6.888], [5.928, 2.794, 6.888], [5.928, 4.192, 4.92], [3.952, 5.589, 0.984], [3.952, 6.986, 2.952], [5.928, 8.384, 2.952], [5.928, 9.781, 0.984], [3.952, 5.589, 4.92], [3.952, 6.986, 6.888], [5.928, 8.384, 6.888], [5.928, 9.781, 4.92]]}, "structure_after_relaxing": {"cell_A": [[7.904, 0.0, 0.0], [0.0, 11.178, 0.0], [0.0, 0.0, 7.861]], "symbols": ["Ge", "Ge", "Si", "Si", "Ge", "Si", "Sn", "Ge", "Si", "Si", "Si", "Si", "Si", "Ge", "Si", "Ge", "Ge", "Si", "Ge", "Si", "Ge", "Ge", "Ge", "Ge", "Si", "Ge", "Ge", "Si", "Si", "Si", "Ge", "Ge"], "positions_A": [[-0.007, -0.062, 0.974], [0.029, 1.431, 2.93], [2.007, 2.826, 2.917], [1.98, 4.293, 1.094], [-0.007, -0.003, 4.92], [-0.085, 1.325, 6.894], [1.949, 2.814, 6.904], [1.98, 4.292, 4.801], [-0.002, 5.59, 1.032], [0.012, 6.987, 2.935], [1.948, 8.359, 2.919], [1.974, 9.725, 0.984], [0.0, 5.641, 4.869], [0.031, 6.962, 6.894], [2.004, 8.358, 6.908], [1.974, 9.727, 4.913], [3.953, -0.059, 1.033], [3.924, 1.43, 2.929], [5.898, 2.818, 2.918], [5.929, 4.244, 0.987], [3.953, -0.001, 4.86], [4.035, 1.327, 6.892], [5.958, 2.811, 6.911], [5.929, 4.248, 4.913], [3.957, 5.592, 0.976], [3.942, 6.99, 2.935], [5.959, 8.355, 2.916], [5.925, 9.753, 1.003], [3.955, 5.643, 4.924], [3.921, 6.963, 6.895], [5.897, 8.359, 6.908], [5.925, 9.754, 4.889]]}}, "second_layer": {"material": "Si0.28125Ge0.71875", "cell": "one special quasirandom structure of 32 atoms", "unstrained_a_by_Vegards_law_A": 5.589, "mean_strain_in_plane_percent": 0.0, "strain_along_growth_axis_percent": -0.17, "mean_tensile_stress_in_plane_GPa": 0.2, "mean_bond_lengths_A": {"Ge–Ge": 2.441, "Si–Ge": 2.401, "Si–Si": 2.366}, "band_gap_eV": {"HSE06": 1.023, "HSE06 with spin–orbit coupling": 0.948}, "HSE06_valleys_above_conduction_edge_eV": {"Δ": [0.02, 0.02, 0.0], "X": [0.16, 0.12, 0.08], "L": [0.14, 0.14, 0.13, 0.15], "Γ": [0.78]}, "splitting_of_top_two_valence_bands_from_its_parents_under_this_strain_eV": 0.0, "small_cells_own_highest_level_above_the_valence_edge_eV": 0.01, "structure_before_relaxing": {"cell_A": [[7.904, 0.0, 0.0], [0.0, 11.178, 0.0], [0.0, 0.0, 7.904]], "symbols": ["Si", "Si", "Si", "Ge", "Ge", "Si", "Ge", "Ge", "Ge", "Si", "Ge", "Ge", "Ge", "Ge", "Ge", "Ge", "Ge", "Ge", "Ge", "Si", "Si", "Ge", "Ge", "Ge", "Ge", "Ge", "Ge", "Si", "Ge", "Ge", "Ge", "Si"], "positions_A": [[0.0, 0.0, 0.988], [0.0, 1.397, 2.964], [1.976, 2.794, 2.964], [1.976, 4.192, 0.988], [0.0, 0.0, 4.94], [0.0, 1.397, 6.916], [1.976, 2.794, 6.916], [1.976, 4.192, 4.94], [0.0, 5.589, 0.988], [0.0, 6.986, 2.964], [1.976, 8.384, 2.964], [1.976, 9.781, 0.988], [0.0, 5.589, 4.94], [0.0, 6.986, 6.916], [1.976, 8.384, 6.916], [1.976, 9.781, 4.94], [3.952, 0.0, 0.988], [3.952, 1.397, 2.964], [5.928, 2.794, 2.964], [5.928, 4.192, 0.988], [3.952, 0.0, 4.94], [3.952, 1.397, 6.916], [5.928, 2.794, 6.916], [5.928, 4.192, 4.94], [3.952, 5.589, 0.988], [3.952, 6.986, 2.964], [5.928, 8.384, 2.964], [5.928, 9.781, 0.988], [3.952, 5.589, 4.94], [3.952, 6.986, 6.916], [5.928, 8.384, 6.916], [5.928, 9.781, 4.94]]}, "structure_after_relaxing": {"cell_A": [[7.904, 0.0, 0.0], [0.0, 11.178, 0.0], [0.0, 0.0, 7.891]], "symbols": ["Si", "Si", "Si", "Ge", "Ge", "Si", "Ge", "Ge", "Ge", "Si", "Ge", "Ge", "Ge", "Ge", "Ge", "Ge", "Ge", "Ge", "Ge", "Si", "Si", "Ge", "Ge", "Ge", "Ge", "Ge", "Ge", "Si", "Ge", "Ge", "Ge", "Si"], "positions_A": [[-0.023, 0.027, 0.991], [0.013, 1.392, 2.932], [1.949, 2.749, 2.958], [1.966, 4.157, 1.016], [-0.027, 0.034, 4.929], [-0.011, 1.371, 6.933], [1.946, 2.752, 6.905], [1.957, 4.156, 4.901], [-0.028, 5.589, 1.017], [-0.012, 7.0, 2.958], [1.947, 8.372, 2.954], [1.939, 9.81, 0.99], [-0.001, 5.612, 4.9], [-0.009, 6.993, 6.904], [1.972, 8.394, 6.909], [1.992, 9.809, 4.927], [3.976, -0.023, 0.995], [3.936, 1.393, 2.981], [5.955, 2.782, 2.932], [5.936, 4.18, 0.992], [3.98, -0.015, 4.922], [3.966, 1.369, 6.883], [5.961, 2.788, 6.932], [5.943, 4.181, 4.928], [3.978, 5.552, 0.991], [3.966, 6.998, 2.95], [5.96, 8.425, 2.959], [5.964, 9.815, 0.995], [3.95, 5.576, 4.928], [3.962, 6.992, 6.914], [5.932, 8.448, 6.904], [5.916, 9.816, 4.923]]}}, "superlattice_before_relaxing": {"cell_A": [[7.904, 0.0, 0.0], [0.0, 11.178, 0.0], [0.0, 0.0, 31.504]], "symbols": ["Ge", "Ge", "Si", "Si", "Ge", "Si", "Sn", "Ge", "Si", "Si", "Si", "Si", "Si", "Ge", "Si", "Ge", "Ge", "Si", "Ge", "Si", "Ge", "Ge", "Ge", "Ge", "Si", "Ge", "Ge", "Si", "Si", "Si", "Ge", "Ge", "Ge", "Ge", "Si", "Si", "Ge", "Si", "Sn", "Ge", "Si", "Si", "Si", "Si", "Si", "Ge", "Si", "Ge", "Ge", "Si", "Ge", "Si", "Ge", "Ge", "Ge", "Ge", "Si", "Ge", "Ge", "Si", "Si", "Si", "Ge", "Ge", "Si", "Si", "Si", "Ge", "Ge", "Si", "Ge", "Ge", "Ge", "Si", "Ge", "Ge", "Ge", "Ge", "Ge", "Ge", "Ge", "Ge", "Ge", "Si", "Si", "Ge", "Ge", "Ge", "Ge", "Ge", "Ge", "Si", "Ge", "Ge", "Ge", "Si", "Si", "Si", "Si", "Ge", "Ge", "Si", "Ge", "Ge", "Ge", "Si", "Ge", "Ge", "Ge", "Ge", "Ge", "Ge", "Ge", "Ge", "Ge", "Si", "Si", "Ge", "Ge", "Ge", "Ge", "Ge", "Ge", "Si", "Ge", "Ge", "Ge", "Si"], "positions_A": [[7.897, 11.116, 0.974], [0.029, 1.431, 2.93], [2.007, 2.826, 2.917], [1.98, 4.293, 1.094], [7.897, 11.175, 4.92], [7.819, 1.325, 6.894], [1.949, 2.814, 6.904], [1.98, 4.292, 4.801], [7.902, 5.59, 1.032], [0.012, 6.987, 2.935], [1.948, 8.359, 2.919], [1.974, 9.725, 0.984], [0.0, 5.641, 4.869], [0.031, 6.962, 6.894], [2.004, 8.358, 6.908], [1.974, 9.727, 4.913], [3.953, 11.119, 1.033], [3.924, 1.43, 2.929], [5.898, 2.818, 2.918], [5.929, 4.244, 0.987], [3.953, 11.177, 4.86], [4.035, 1.327, 6.892], [5.958, 2.811, 6.911], [5.929, 4.248, 4.913], [3.957, 5.592, 0.976], [3.942, 6.99, 2.935], [5.959, 8.355, 2.916], [5.925, 9.753, 1.003], [3.955, 5.643, 4.924], [3.921, 6.963, 6.895], [5.897, 8.359, 6.908], [5.925, 9.754, 4.889], [7.897, 11.116, 8.835], [0.029, 1.431, 10.791], [2.007, 2.826, 10.778], [1.98, 4.293, 8.955], [7.897, 11.175, 12.781], [7.819, 1.325, 14.755], [1.949, 2.814, 14.764], [1.98, 4.292, 12.662], [7.902, 5.59, 8.892], [0.012, 6.987, 10.796], [1.948, 8.359, 10.78], [1.974, 9.725, 8.844], [0.0, 5.641, 12.73], [0.031, 6.962, 14.755], [2.004, 8.358, 14.769], [1.974, 9.727, 12.774], [3.953, 11.119, 8.894], [3.924, 1.43, 10.79], [5.898, 2.818, 10.779], [5.929, 4.244, 8.848], [3.953, 11.177, 12.721], [4.035, 1.327, 14.753], [5.958, 2.811, 14.772], [5.929, 4.248, 12.774], [3.957, 5.592, 8.837], [3.942, 6.99, 10.796], [5.959, 8.355, 10.777], [5.925, 9.753, 8.864], [3.955, 5.643, 12.785], [3.921, 6.963, 14.755], [5.897, 8.359, 14.769], [5.925, 9.754, 12.75], [7.881, 0.027, 16.712], [0.013, 1.392, 18.653], [1.949, 2.749, 18.68], [1.966, 4.157, 16.738], [7.877, 0.034, 20.651], [7.893, 1.371, 22.655], [1.946, 2.752, 22.627], [1.957, 4.156, 20.623], [7.876, 5.589, 16.739], [7.892, 7.0, 18.68], [1.947, 8.372, 18.676], [1.939, 9.81, 16.712], [7.903, 5.612, 20.622], [7.895, 6.993, 22.626], [1.972, 8.394, 22.63], [1.992, 9.809, 20.649], [3.976, 11.155, 16.717], [3.936, 1.393, 18.703], [5.955, 2.782, 18.654], [5.936, 4.18, 16.713], [3.98, 11.163, 20.644], [3.966, 1.369, 22.604], [5.961, 2.788, 22.654], [5.943, 4.181, 20.65], [3.978, 5.552, 16.713], [3.966, 6.998, 18.672], [5.96, 8.425, 18.681], [5.964, 9.815, 16.717], [3.95, 5.576, 20.649], [3.962, 6.992, 22.635], [5.932, 8.448, 22.626], [5.916, 9.816, 20.645], [7.881, 0.027, 24.603], [0.013, 1.392, 26.544], [1.949, 2.749, 26.57], [1.966, 4.157, 24.629], [7.877, 0.034, 28.541], [7.893, 1.371, 30.546], [1.946, 2.752, 30.518], [1.957, 4.156, 28.514], [7.876, 5.589, 24.63], [7.892, 7.0, 26.571], [1.947, 8.372, 26.567], [1.939, 9.81, 24.603], [7.903, 5.612, 28.513], [7.895, 6.993, 30.517], [1.972, 8.394, 30.521], [1.992, 9.809, 28.54], [3.976, 11.155, 24.608], [3.936, 1.393, 26.594], [5.955, 2.782, 26.545], [5.936, 4.18, 24.604], [3.98, 11.163, 28.535], [3.966, 1.369, 30.495], [5.961, 2.788, 30.545], [5.943, 4.181, 28.541], [3.978, 5.552, 24.604], [3.966, 6.998, 26.563], [5.96, 8.425, 26.572], [5.964, 9.815, 24.608], [3.95, 5.576, 28.54], [3.962, 6.992, 30.526], [5.932, 8.448, 30.517], [5.916, 9.816, 28.536]]}, "superlattice_after_relaxing": {"cell_A": [[7.904, 0.0, 0.0], [0.0, 11.178, 0.0], [0.0, 0.0, 31.504]], "symbols": ["Ge", "Ge", "Si", "Si", "Ge", "Si", "Sn", "Ge", "Si", "Si", "Si", "Si", "Si", "Ge", "Si", "Ge", "Ge", "Si", "Ge", "Si", "Ge", "Ge", "Ge", "Ge", "Si", "Ge", "Ge", "Si", "Si", "Si", "Ge", "Ge", "Ge", "Ge", "Si", "Si", "Ge", "Si", "Sn", "Ge", "Si", "Si", "Si", "Si", "Si", "Ge", "Si", "Ge", "Ge", "Si", "Ge", "Si", "Ge", "Ge", "Ge", "Ge", "Si", "Ge", "Ge", "Si", "Si", "Si", "Ge", "Ge", "Si", "Si", "Si", "Ge", "Ge", "Si", "Ge", "Ge", "Ge", "Si", "Ge", "Ge", "Ge", "Ge", "Ge", "Ge", "Ge", "Ge", "Ge", "Si", "Si", "Ge", "Ge", "Ge", "Ge", "Ge", "Ge", "Si", "Ge", "Ge", "Ge", "Si", "Si", "Si", "Si", "Ge", "Ge", "Si", "Ge", "Ge", "Ge", "Si", "Ge", "Ge", "Ge", "Ge", "Ge", "Ge", "Ge", "Ge", "Ge", "Si", "Si", "Ge", "Ge", "Ge", "Ge", "Ge", "Ge", "Si", "Ge", "Ge", "Ge", "Si"], "positions_A": [[7.915, 11.164, 0.963], [0.029, 1.44, 2.938], [2.004, 2.825, 2.874], [1.977, 4.198, 0.965], [7.894, 11.163, 4.913], [7.817, 1.319, 6.884], [1.948, 2.813, 6.863], [1.981, 4.304, 4.756], [7.913, 5.554, 1.016], [0.02, 6.971, 2.911], [1.946, 8.355, 2.93], [1.972, 9.767, 1.044], [-0.002, 5.648, 4.857], [0.032, 6.963, 6.882], [2.004, 8.356, 6.906], [1.974, 9.72, 4.917], [3.94, 11.158, 1.028], [3.924, 1.44, 2.932], [5.899, 2.82, 2.927], [5.93, 4.231, 0.991], [3.955, 11.167, 4.847], [4.037, 1.324, 6.875], [5.96, 2.809, 6.901], [5.929, 4.257, 4.911], [3.946, 5.537, 0.992], [3.932, 6.977, 2.922], [5.961, 8.349, 2.858], [5.93, 9.807, 0.973], [3.956, 5.651, 4.92], [3.92, 6.963, 6.89], [5.897, 8.357, 6.893], [5.925, 9.733, 4.858], [7.898, 11.119, 8.833], [0.031, 1.436, 10.793], [2.008, 2.83, 10.764], [1.979, 4.286, 8.929], [7.897, 11.174, 12.785], [7.804, 1.299, 14.783], [1.939, 2.788, 14.765], [1.981, 4.287, 12.663], [7.903, 5.584, 8.872], [0.015, 6.983, 10.769], [1.948, 8.356, 10.753], [1.974, 9.727, 8.83], [-0.001, 5.634, 12.697], [0.024, 6.977, 14.695], [1.996, 8.353, 14.707], [1.975, 9.731, 12.735], [3.952, 11.119, 8.879], [3.922, 1.433, 10.772], [5.896, 2.817, 10.765], [5.929, 4.242, 8.835], [3.953, 11.181, 12.7], [4.045, 1.331, 14.734], [5.966, 2.809, 14.75], [5.93, 4.25, 12.756], [3.956, 5.584, 8.821], [3.939, 6.984, 10.775], [5.959, 8.349, 10.763], [5.925, 9.754, 8.851], [3.957, 5.644, 12.767], [3.929, 6.988, 14.714], [5.907, 8.381, 14.764], [5.924, 9.76, 12.734], [7.865, -0.021, 16.724], [0.014, 1.382, 18.647], [1.949, 2.746, 18.722], [1.968, 4.252, 16.877], [7.879, 0.046, 20.661], [7.894, 1.374, 22.669], [1.944, 2.754, 22.667], [1.956, 4.141, 20.664], [7.863, 5.626, 16.753], [7.883, 7.018, 18.701], [1.948, 8.378, 18.663], [1.94, 9.768, 16.648], [7.907, 5.605, 20.629], [7.894, 6.99, 22.637], [1.972, 8.393, 22.633], [1.992, 9.815, 20.646], [3.989, 11.115, 16.723], [3.935, 1.381, 18.7], [5.953, 2.779, 18.642], [5.935, 4.195, 16.708], [3.978, 11.173, 20.659], [3.964, 1.374, 22.624], [5.962, 2.791, 22.665], [5.946, 4.172, 20.649], [3.989, 5.604, 16.69], [3.975, 7.01, 18.681], [5.958, 8.431, 18.735], [5.961, 9.76, 16.747], [3.948, 5.565, 20.648], [3.963, 6.988, 22.637], [5.933, 8.448, 22.641], [5.916, 9.834, 20.675], [7.881, 0.024, 24.607], [0.013, 1.386, 26.544], [1.947, 2.744, 26.585], [1.967, 4.162, 24.658], [7.878, 0.038, 28.544], [7.906, 1.397, 30.525], [1.951, 2.788, 30.528], [1.957, 4.162, 28.513], [7.875, 5.593, 24.652], [7.889, 7.005, 26.596], [1.945, 8.375, 26.594], [1.939, 9.806, 24.617], [7.904, 5.622, 28.544], [7.902, 6.98, 30.576], [1.982, 8.4, 30.586], [1.991, 9.805, 28.581], [3.978, 11.153, 24.623], [3.937, 1.389, 26.613], [5.957, 2.782, 26.558], [5.936, 4.183, 24.618], [3.979, 11.162, 28.559], [3.954, 1.372, 30.517], [5.956, 2.793, 30.568], [5.945, 4.181, 28.556], [3.98, 5.558, 24.619], [3.969, 7.005, 26.581], [5.962, 8.432, 26.585], [5.966, 9.813, 24.62], [3.95, 5.576, 28.555], [3.953, 6.965, 30.567], [5.922, 8.425, 30.521], [5.917, 9.812, 28.552]]}, "run_times": ["r²SCAN+rVV10 relaxation of a strained layer in VASP, 2 runs (32 atoms): 1,065 to 2,608 s each on 16 vCPUs (AMD EPYC, Intel Xeon).", "r²SCAN and HSE06 levels of a strained layer in VASP, 2 runs (32 atoms): 2,291 to 2,828 s each on 16 vCPUs (AMD EPYC).", "r²SCAN levels of a strained layer, without and with spin–orbit coupling, in VASP, 2 runs (32 atoms): 579 to 857 s each on 16 vCPUs (AMD EPYC, Intel Xeon).", "r²SCAN relaxation of the superlattice in VASP (128 atoms): 2,416 s on 60 vCPUs (AMD EPYC)."]}